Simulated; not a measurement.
{"formula": "Y5NpN6", "space_group": "C2/m", "property": "relaxed structure and formation energy", "method": {"name": "r²SCAN", "program": "dft", "known_error": "On compounds of Pa to Cm in our tests, with or without rVV10, it missed over 50 measured formation enthalpies by 0.07 to 0.08 eV per atom and 147 volumes by 2.2% on average."}, "notes": ["A learned potential took the relaxation's first steps, and DFT finished it. No distortion of lower symmetry was looked for, except any that an order of spins or orbitals brings, so the crystal may be unstable against one.", "The values with spin–orbit coupling rest on a further run, with no atom moved and the spins started along c. All the others leave it out. With Pa to Cm we haven't tested the coupling's effect on the formation energy against measurement, and it can differ much between functionals and between programs.", "The hull is built from a list of measured and predicted phases of these elements, in the same method. Most of those were relaxed by a learned potential and then loosely by DFT, which in a few left the potential's cell as it was.", "In our tests the cohesive energies of 22 transition metals missed by 0.4 eV per atom on average, and a compound carries its elements' errors in proportion.", "In our tests the cohesive energies of Th to Cm missed by up to 1 eV per atom.", "The states at the Fermi level are averaged over about 0.1 eV.", "A label such as Y1 counts that element's sites, in the structure's order.", "The formation energy is relative to hcp Y (ferromagnetic in r²SCAN, unlike the real metal; the moments lower that metal by about 40 meV per Y atom), α-Np and N₂ molecules.", "Our list of phases has no other structure of this formula, so none was compared.", "A partly filled 5f shell has several states in r²SCAN, and a calculation can end in one that is up to 0.1 eV per atom above the lowest, with another gap and another ranking of the magnetic orders. In our tests, r²SCAN's volumes for metals with moments on uranium, plutonium or americium ran from 6% too small to 15% too large.", "The moments on neptunium are the spins alone, without the orbital moment, which opposes the spin and is usually as large or larger. The real moments on neptunium, and their order, may be quite different, and in many such metals they vanish.", "Neptunium has no stable isotope, so this crystal is radioactive.", "DFT can miss strong correlation in the 5f bands of neptunium, so the real states at the Fermi level may be quite different.", "r²SCAN can give a metal moments that are too large, or that the real one lacks, and can choose the wrong order."], "caution": "Some of these results are doubtful; see the notes after them.", "structure": {"cell": {"a": 5.997, "b": 10.39, "c": 6, "beta": 109.44}, "sites": [["Y", "2a", 0, 0, 0], ["Y", "4g", 0, 0.3325, 0], ["Y", "4h", 0, 0.1665, 0.5], ["Np", "2d", 0, 0.5, 0.5], ["N", "4i", 0.2557, 0, 0.7456], ["N", "8j", 0.2455, 0.3368, 0.747]], "relaxed_in": "r²SCAN", "before_relaxation": {"source": "a calculated one from the Alexandria database", "space_group": "C2/m", "cell": {"a": 6, "b": 10.397, "c": 5.997, "beta": 109.45}, "sites": [["Y", "2a", 0, 0, 0], ["Y", "4g", 0, 0.3321, 0], ["Y", "4h", 0, 0.1665, 0.5], ["Np", "2d", 0, 0.5, 0.5], ["N", "4i", 0.2622, 0, 0.7393], ["N", "8j", 0.2407, 0.3403, 0.7427]]}}, "values": {"formation_energy_eV_per_atom": -1.904, "energy_above_hull_meV_per_atom": 0, "cohesive_energy_eV_per_atom": 6.38, "band_gap_eV": 0.0, "states_at_fermi_level_per_eV_per_atom": 0.18, "unenhanced_sommerfeld_coefficient_mJ_per_K2_per_mol_of_atoms": 0.43, "density_g_per_cm3": 7.21, "volume_Å3_per_atom": 14.69, "magnetic_order": "antiferromagnetic", "kind_of_order_is_decided_in_this_method": false, "net_moment_μB_per_formula_unit": 0.0, "formation_energy_with_spin_orbit_eV_per_atom": -1.907, "band_gap_with_spin_orbit_eV": 0.0, "states_at_fermi_level_with_spin_orbit_per_eV_per_atom": 0.18, "dimensions_of_bonding": 3, "is_polar": false, "nearest_neighbours_Å": {"Np–N": 2.4, "Y–N": 2.44}, "neighbours": {"Y1": "6 N (4 at 2.44 and 2 at 2.50 Å), 10 Y (2 at 3.45, 4 at 3.46 and 4 at 3.47 Å) and 2 Np at 3.46 Å [YN₆ octahedron]", "Y2": "6 N (2 at 2.44, 2 at 2.45 and 2 at 2.49 Å), 10 Y at 3.45 to 3.48 Å and 2 Np at 3.47 Å [YN₆ octahedron]", "Y3": "6 N (2 at 2.45 and 4 at 2.46 Å), 9 Y at 3.46 Å and 3 Np (2 at 3.46 and 1 at 3.47 Å) [YN₆ octahedron]", "Np": "6 N (2 at 2.40 and 4 at 2.41 Å) and 12 Y (6 at 3.46 and 6 at 3.47 Å) [NpN₆ octahedron]", "N1": "1 Np at 2.40 Å and 5 Y (4 at 2.45 and 1 at 2.50 Å)", "N2": "1 Np at 2.41 Å and 5 Y (2 at 2.44, 2 at 2.46 and 1 at 2.49 Å)"}, "lowest_mixture_of_other_formulas": [{"formula": "YN", "space_group": "Fm-3m", "share_of_atoms": 0.792, "formation_energy_eV_per_atom": -1.959, "structure_is_from": "the Materials Project"}, {"formula": "YNp4N5", "space_group": "R-3m", "share_of_atoms": 0.208, "formation_energy_eV_per_atom": -1.634, "structure_is_by_analogy": true}], "energy_above_that_mixture_meV_per_atom": -13}, "notes_on_the_results": {"notes": ["Through their 6 N, Y1 and Y2 each share edges with 10 Y and 2 Np, and corners with 4 Y (Y–N–Y 178°) and 2 Np. Through its 6 N, Y3 shares edges with 9 Y and 3 Np, and corners with 6 Y (Y–N–Y 178°). Through its 6 N, Np shares edges with 12 Y, and corners with 6 Y.", "The magnetic order is undecided, since the lowest states are too close to rank with confidence."]}, "run_times": {"relaxation_and_ground_state": ["The learned potential PET-OMat, first guess at the structure, which DFT may not use (12 atoms): 8 s on 4 vCPUs (Intel Xeon).", "r²SCAN single point (12 atoms, 4×4×4 k-mesh, spin-polarised): 83 s on 4 vCPUs (Intel Xeon).", "r²SCAN single point, 12 runs: from 12 s (12 atoms, 294 k-points, light settings) to 2.4 min (24 atoms, 144 k-points, spin-polarised, light settings) on 16 vCPUs, summing to 16 min.", "r²SCAN relaxation, 3 runs (12 atoms, spin-polarised): from 87 s (525 k-points, 5 steps) to 5.1 min (560 k-points, 5 steps) on 16 vCPUs, summing to 10 min.", "r²SCAN single point with band energies (24 atoms, 280 k-points, bands at 228 k-points, spin-polarised): 1.7 min on 16 vCPUs (AMD EPYC).", "r²SCAN single point with density of states (24 atoms, 63 k-points, 504-point k-mesh for the density of states, spin-polarised): 1.7 min on 16 vCPUs (Intel Xeon).", "r²SCAN+SOC single point with density of states (24 atoms, 63 k-points, 504-point k-mesh for the density of states): 19 min on 16 vCPUs (Intel Xeon).", "Together these used 13 vCPU-hours."]}}